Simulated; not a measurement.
{"formula": "La2Pd4As3P", "space_group": "P-4m2", "property": "orbital make-up of the electronic states", "method": {"name": "r²SCAN, with Löwdin's projections of the states", "program": "our DFT code", "known_error": "In our tests on 61 crystals, our DFT code and VASP agreed within 0.05 eV on a centre and 1 point on a share nine times in ten, but another choice of orbitals often changes a share by 10 to 60% of itself, and typically moves a centre by 0.1 eV, or by 0.3 for an early metal's d and 0.7 for a metal's p."}, "notes": ["Our DFT code projects the states on free atoms' orbitals, made orthogonal by Löwdin's method, and our own script averages over energy, so counts and shares are approximate.", "A shell's centre is the mean energy of the middle 80% of its filled states, over all its element's atoms, and its marks are the means around their 10% and 90% points. Its count includes its share of the bonds, so a formally empty shell has one too.", "Energies are from the Fermi level, and states are counted down to −12 eV, or −17 for La 5d, As 4s, As 4p and P 3p. A shell may have gaps between its marks, so its centre is a mean and needn't be a level. Weight in a distant band can pull a mark far out, and the centre too.", "Densities of states are of both spins, and are converged to about 5%, except beside narrow peaks and in dips. Those at the Fermi level are averaged over about 0.1 eV, so beside a steep edge they take in its tail.", "The rest of the states lies in shells that aren't named, such as most elements' outer s, or in no orbital, as between the atoms. Most metals' empty p shells aren't projected on, so their neighbours' counts and shares take in part of that weight.", "The d shell of La is wide enough to take in part of the neighbours' states, so its weight in the filled states and at the Fermi level can be too high.", "The f shell of La is empty in the free atom, so its count is mixed in from other states, and its weight in the filled states and at the Fermi level depends much on the projection."], "values": {"filled_shells": {"La 5d": {"electrons_per_atom": 2.1, "centre_eV": -2.88, "lower_mark_eV": null, "upper_mark_eV": -0.5}, "La 4f": {"electrons_per_atom": 0.2, "centre_eV": -2.0, "lower_mark_eV": -5.4, "upper_mark_eV": -0.3}, "Pd 4d": {"electrons_per_atom": 9.2, "centre_eV": -3.67, "lower_mark_eV": -5.6, "upper_mark_eV": -1.7}, "As 4s": {"electrons_per_atom": 1.6, "centre_eV": -11.57, "lower_mark_eV": -12.5, "upper_mark_eV": -5.7}, "As 4p": {"electrons_per_atom": 3.6, "centre_eV": -3.81, "lower_mark_eV": -6.0, "upper_mark_eV": -0.8}, "P 3p": {"electrons_per_atom": 3.5, "centre_eV": -4.01, "lower_mark_eV": -6.5, "upper_mark_eV": -1.1}}, "states_at_the_fermi_level_per_eV_per_atom": 0.3, "mean_states_per_eV_per_atom_in_ranges_from_the_fermi_level": {"−1.5 to 0 eV": 0.54, "−0.3 to 0 eV": 0.34, "0 to 0.3 eV": 0.32, "0 to 1.5 eV": 0.35}, "shares_at_the_fermi_level_percent": {"Pd 4d": 31, "As 4p": 31, "La 5d": 18, "P 3p": 7, "La 4f": 5, "As 4s": 2, "the rest": 6}, "states_at_the_fermi_level_per_eV_per_atom_of_its_element": {"La 5d": 0.26, "La 4f": 0.079, "Pd 4d": 0.23, "As 4s": 0.022, "As 4p": 0.31, "P 3p": 0.21}}, "structure": {"cell": {"a": 4.447, "c": 9.764}, "sites": [["La", "2g", 0, 0.5, 0.2548], ["Pd", "1a", 0, 0, 0], ["Pd", "1b", 0.5, 0.5, 0], ["Pd", "2g", 0, 0.5, 0.6101], ["As", "1c", 0.5, 0.5, 0.5], ["As", "2g", 0, 0.5, 0.8663], ["P", "1d", 0, 0, 0.5]], "relaxed_in": "r²SCAN", "starting_structure": "a calculated one from the Alexandria database"}, "ground_state": {"method": "r²SCAN", "program": "our DFT code", "energy_above_hull_meV_per_atom": 14, "magnetic_order": "none"}, "notes_on_the_results": {"notes": ["Part of La 5d lies far down, among the s bands, which pull its lower mark down to −8.8 eV, so that isn't given as a value.", "Within 1.5 eV of the Fermi level the density of states, per eV and atom and averaged over about 0.1 eV, is highest (0.71) at −0.70 eV. Within 1.5 eV of the Fermi level it is lowest (0.25) at +1.05 eV."]}, "run_times": {"this_property": ["Our DFT code, r²SCAN single point with density of states (10 atoms, 256 k-points, 1,575-point k-mesh for the density of states): 41 s on 16 vCPUs (AMD EPYC)."]}}